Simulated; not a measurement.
{"formula": "Mo5Si3", "space_group": "I4/mcm", "property": "dilute substitutional solute", "of": {"solute": "Ga"}, "method": {"name": "r²SCAN supercell, relaxed in a fixed cell and corrected for its strain", "program": "dft", "known_error": "In pure non-magnetic metals, plain r²SCAN missed 22 measured heats of solution by 0.13 eV on average and up to 0.5, 32 changes of volume by 0.6 Å³ and up to 3.8, with transition metals' the worst, and 18 bindings with a vacancy by 0.07 eV and up to 0.2, and all three heats at saturation were 0.3 to 0.7 eV too high; no compound was checked."}, "notes": ["One atom of Ga took the place of one of Si or Mo in a supercell of 48 atoms that repeats every 9.6 Å, and the atoms were relaxed in the fixed cell. Each of four unlike sites was calculated.", "No site between the atoms was calculated. Each relaxation kept its starting symmetry, so a lower form with less would have been missed. Zero-point motion and the entropy of vibrations are left out.", "An element's sites are numbered in the order in which the structure lists them."], "structure": {"cell": {"a": 9.64, "c": 4.895}, "sites": [["Mo", "4b", 0, 0.5, 0.25], ["Mo", "16k", 0.0768, 0.2239, 0], ["Si", "4a", 0, 0, 0.25], ["Si", "8h", 0.1672, 0.6672, 0]], "relaxed_in": "r²SCAN", "starting_structure": "a measured one from the Crystallography Open Database"}, "values": {"replaces": "Si", "site": ["Si", "8h", 0.1672, 0.6672, 0], "heat_of_solution_from_its_element_eV": -0.06, "chemical_potential_of_the_replaced_atom_for_that_heat_from_its_element_eV": -0.75, "heat_of_solution_at_saturation_eV": 0.14, "change_of_volume_Å3_per_solute_atom": 2.1}, "ground_state": {"method": "r²SCAN", "program": "dft", "energy_above_hull_meV_per_atom": 0, "magnetic_order": "none"}, "notes_on_the_results": {"notes": ["Its heat of solution on Si2 is −0.06 eV, counted from α-Ga (space group Cmce), so dissolving it gives off heat. That is for the growth of the host that favours the solute most, with a chemical potential, counted from the element at 0 K, of −0.75 eV for Si, in equilibrium with solid Mo₃Si from the Materials Project. It would be 0.01 eV on Si1, 0.89 eV on Mo1 and 1.27 eV on Mo2, in the growth that favours each. So those differences aren't site preferences. In a growth in which the host is poorest in Si, the Ga prefers the site of Si2 to that of Mo1 by 1.07 eV. In a growth in which the host is poorest in Mo, the Ga prefers the site of Si2 to that of Mo1 by 0.75 eV. At saturation the heat on Si2 is 0.14 eV, with chemical potentials, counted from the elements at 0 K, of −0.18 eV for Ga and −0.73 eV for Si, in equilibrium with solid MoGa₂ from Alexandria and solid Mo₆GaSi (structure by analogy). That heat depends on how stable solid MoGa₂ and solid Mo₆GaSi really are, for which only a predicted structure was used. The higher that is, the less dissolves.", "Relaxing moves the nearest atoms: 10 Mo by 0.03 Å outwards on average. By the cell's stress and the host's bulk modulus, each atom of Ga would swell the crystal by 2.1 Å³, or 15% of a mean atom's volume. No moment was put on the solute."]}, "run_times": {"this_property": ["Choice of a supercell: 2 s on 16 vCPUs (AMD EPYC).", "r²SCAN single point, 11 runs: from 35 s (48 atoms, 3×3×3 k-mesh, spin-polarised) to 2.3 min (48 atoms, 200 k-points) on 16 vCPUs (AMD EPYC), summing to 11 min.", "r²SCAN relaxation in a fixed cell, 8 runs (48 atoms, 3×3×3 k-mesh): from 23 s to 50 s (both of those: 5 steps) on 16 vCPUs (AMD EPYC), summing to 4.4 min.", "Together these used 4.2 vCPU-hours.", "Its runs, timed or not, include those on the perfect crystal, but not any shared ones behind its elements' energies and its competing phases."]}}